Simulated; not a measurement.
{"formula": "RhVTe4", "space_group": "Cm", "property": "plasma frequency and Fermi velocity", "method": {"name": "r²SCAN+rVV10", "program": "The DFT code and BoltzTraP2 26.3.1", "known_error": "In our tests on 28 metals, its plasma frequencies missed the measured ones by 13% in the median and were mostly too high, most of all in the magnets Fe and FeSn, at 1.7 and 2.6 times the measured."}, "notes": ["BoltzTraP2 interpolated the bands from 1430 irreducible k-points. The sums over the Fermi surface are at 300 K, without spin–orbit coupling. The plasma frequency is Drude's, unscreened. All electrons are taken to have one mean free path λ, which isn't calculated. Correlations that make electrons heavier are left out.", "These are the figures of the magnetic order that is given, and can change much with that order.", "The remaining notes are on the crystal's structure and ground state.", "r²SCAN+rVV10 can give a metal moments that are too large, or that the real one lacks, and can choose the wrong order."], "values": {"plasma_frequency_eV": 1.91, "rms_fermi_velocity_1e5_m_per_s": 2.65, "resistivity_times_mean_free_path_1e-16_ohm_m2": 39.4, "lowest_plasma_frequency_eV": 1.16, "highest_plasma_frequency_eV": 2.6, "resistivity_times_mean_free_path_along_best_axis_1e-16_ohm_m2": 21.4, "resistivity_times_mean_free_path_along_worst_axis_1e-16_ohm_m2": 98.0}, "structure": {"cell": {"a": 13.593, "b": 3.828, "c": 6.31, "beta": 113.24}, "sites": [["Rh", "2a", 0, 0, 0], ["V", "2a", 0.4869, 0, 0.587], ["Te", "2a", 0.0987, 0, 0.4618], ["Te", "2a", 0.3919, 0, 0.1073], ["Te", "2a", 0.6377, 0, 0.9906], ["Te", "2a", 0.8488, 0, 0.5773]], "relaxed_in": "r²SCAN+rVV10", "starting_structure": "a calculated one from the Alexandria database"}, "ground_state": {"method": "r²SCAN+rVV10", "program": "dft", "energy_above_hull_meV_per_atom": 69, "magnetic_order": "antiferromagnetic"}, "notes_on_the_results": {"notes": ["The plasma frequency is 2.60 eV along b, 1.68 at 19° from c and 1.16 at 19° from the normal to the bc plane, with a root mean square of 1.91. On their own k-mesh, these sums have 0.50 states per eV and atom at the Fermi level.", "The resistivity times λ is 21.4 × 10⁻¹⁶ Ω m² along b, 51.7 at 20° from c and 98.0 at 20° from the normal to the bc plane, with a harmonic mean of 39.4.", "The remaining notes are on the crystal's structure and ground state.", "Another structure of this formula, one built by analogy with a form of TaRhTe₄, in space group Pmn2_1, lies 11 meV per atom below the crystal."]}, "run_times": {"this_property": ["r²SCAN+rVV10 single point with band energies, 9 runs (12 atoms, 384 k-points, spin-polarised): from 68 s (bands at 76 k-points) to 4.3 min (bands at 518 k-points) on 16 vCPUs (AMD EPYC), summing to 21 min.", "BoltzTraP2, band interpolation and Boltzmann transport, 4 runs (12 atoms, 12 bands): from 3 s (76 irreducible k-points) to 12 s (1,430 irreducible k-points) on 4 vCPUs (AMD EPYC), summing to 22 s.", "Together these used 5.7 vCPU-hours."]}}